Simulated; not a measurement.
{"formula": "La3Ru2Si4", "space_group": "C2/m", "property": "plasma frequency and Fermi velocity", "method": {"name": "r²SCAN", "program": "The DFT code and BoltzTraP2 26.3.1", "known_error": "In our tests on 28 metals, its plasma frequencies missed the measured ones by 13% in the median and were mostly too high, most of all in the magnets Fe and FeSn, at 1.7 and 2.6 times the measured."}, "notes": ["BoltzTraP2 interpolated the bands from 853 irreducible k-points. The sums over the Fermi surface are at 300 K, without spin–orbit coupling. The plasma frequency is Drude's, unscreened. All electrons are taken to have one mean free path λ, which isn't calculated. Correlations that make electrons heavier are left out."], "structure": {"cell": {"a": 11.601, "b": 4.202, "c": 8.317, "beta": 108.47}, "sites": [["La", "2a", 0, 0, 0], ["La", "4i", 0.3947, 0, 0.3108], ["Ru", "4i", 0.3012, 0, 0.6432], ["Si", "4i", 0.1217, 0, 0.3982], ["Si", "4i", 0.2768, 0, 0.9215]], "relaxed_in": "r²SCAN", "starting_structure": "a calculated one from the Alexandria database"}, "values": {"plasma_frequency_eV": 2.61, "rms_fermi_velocity_1e5_m_per_s": 3.09, "resistivity_times_mean_free_path_1e-16_ohm_m2": 23.9, "lowest_plasma_frequency_eV": 1.98, "highest_plasma_frequency_eV": 2.95, "resistivity_times_mean_free_path_along_best_axis_1e-16_ohm_m2": 19.4, "resistivity_times_mean_free_path_along_worst_axis_1e-16_ohm_m2": 37.2}, "ground_state": {"method": "r²SCAN", "program": "dft", "energy_above_hull_meV_per_atom": 83, "magnetic_order": "none"}, "notes_on_the_results": {"notes": ["The plasma frequency is 2.95 eV along b, 2.80 at 19° from a and 1.98 at 19° from the normal to the ab plane, with a root mean square of 2.61. On their own k-mesh, these sums have 0.58 states per eV and atom at the Fermi level.", "The resistivity times λ is 19.4 × 10⁻¹⁶ Ω m² along b, 21.3 at 8° from [10−1] and 37.2 at 21° from the normal to the ab plane, with a harmonic mean of 23.9."]}, "run_times": {"this_property": ["r²SCAN single point with band energies, 5 runs (9 atoms, 240 k-points): from 12 s (bands at 132 k-points) to 26 s (bands at 853 k-points) on 16 vCPUs (AMD EPYC), summing to 86 s.", "BoltzTraP2, band interpolation and Boltzmann transport, 3 runs (9 atoms, 6 bands): from 3 s (132 irreducible k-points) to 5 s (853 irreducible k-points) on 4 vCPUs (AMD EPYC), summing to 11 s.", "Together these used 24 vCPU-minutes."]}}